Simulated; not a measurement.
{"formula": "YPtGe2", "space_group": "Cmcm", "property": "plasma frequency and Fermi velocity", "method": {"name": "r²SCAN", "program": "The DFT code and BoltzTraP2 26.3.1", "known_error": "In our tests on 28 metals, its plasma frequencies missed the measured ones by 13% in the median and were mostly too high, most of all in the magnets Fe and FeSn, at 1.7 and 2.6 times the measured."}, "notes": ["BoltzTraP2 interpolated the bands from 4048 irreducible k-points. The sums over the Fermi surface are at 300 K, without spin–orbit coupling. The plasma frequency is Drude's, unscreened. All electrons are taken to have one mean free path λ, which isn't calculated. Correlations that make electrons heavier are left out."], "caution": "The crystal's structure or ground state is in some doubt; see the notes after the results.", "values": {"plasma_frequency_eV": 4.39, "rms_fermi_velocity_1e5_m_per_s": 7.03, "resistivity_times_mean_free_path_1e-16_ohm_m2": 19.1, "lowest_plasma_frequency_eV": 3.11, "highest_plasma_frequency_eV": 5.23, "resistivity_times_mean_free_path_along_best_axis_1e-16_ohm_m2": 15.0, "resistivity_times_mean_free_path_along_worst_axis_1e-16_ohm_m2": 32.3}, "structure": {"cell": {"a": 4.097, "b": 17.492, "c": 4.37}, "sites": [["Y", "4c", 0, 0.1043, 0.25], ["Pt", "4c", 0, 0.3281, 0.25], ["Ge", "4c", 0, 0.4663, 0.25], ["Ge", "4c", 0, 0.7454, 0.25]], "relaxed_in": "r²SCAN", "starting_structure": "a calculated one from the Alexandria database"}, "ground_state": {"method": "r²SCAN", "program": "dft", "energy_above_hull_meV_per_atom": 64, "magnetic_order": "none"}, "notes_on_the_results": {"notes": ["The plasma frequency is 5.23 eV along a, 4.57 along c and 3.11 along b, with a root mean square of 4.39. On their own k-mesh, these sums have 0.29 states per eV and atom at the Fermi level.", "The resistivity times λ is 15.0 × 10⁻¹⁶ Ω m² along a, 16.9 along c and 32.3 along b, with a harmonic mean of 19.1.", "The remaining notes are on the crystal's structure and ground state.", "The crystal lies 64 meV per atom above another structure of this formula, one from the Materials Project in space group Immm."]}, "run_times": {"this_property": ["r²SCAN single point with band energies (8 atoms, 320 k-points, bands at 108 k-points): 29 s on 4 vCPUs (Intel Xeon).", "r²SCAN single point with band energies, 10 runs (8 atoms, 320 k-points): from 9 s (bands at 320 k-points) to 35 s (bands at 1,349 k-points) on 16 vCPUs, summing to 3.0 min.", "BoltzTraP2, band interpolation and Boltzmann transport, 4 runs (8 atoms, 5 bands): from 8 s (108 irreducible k-points) to 23 s (1,519 irreducible k-points) on 4 vCPUs (AMD EPYC), summing to 52 s.", "BoltzTraP2, band interpolation and Boltzmann transport (8 atoms, 5 bands, 4,048 irreducible k-points): 79 s on 32 vCPUs (AMD EPYC).", "Together these used 95 vCPU-minutes."]}}